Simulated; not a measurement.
{"material": "amorphous Si₆₆C₂₆H₈ at 2.214 g/cm³", "family": "covalent amorphous films", "design": {"base": "Si", "second": "C", "second_percent": 26, "third": "H", "third_percent": 8, "fourth": null, "fourth_percent": 0, "packing": 92}, "nominal_atomic_percent": {"C": 26.0, "H": 8.0, "Si": 66.0}, "method": "One cell of this glass, which learned potentials quenched from the melt and DFT then relaxed. One cell's values scatter about the glass's. Springs hindered gas molecules from forming while it was hot, and where there is Si they also hinder any O from bonding to C or H. The density is an input. So fast a quench leaves far more dangling bonds than a real film has, and the composition may really crystallise or unmix. VASP then calculated the cells in r²SCAN+rVV10 at one k-point, without spin. A cell counts as relaxed if no force is over 0.15 eV/Å. A learned potential proposes how the ions follow a strain or a field, and directions in which it slides are pinned. That can leave one cell's modulus a fifth too high. The moduli are Voigt's averages, an upper bound. Neighbours are counted within 0.4 Å of the sum of their covalent radii but not across four-membered rings, and their means are over the atoms other than hydrogen. The mean bond length averages each kind of bond's median, and leaves out bonds to hydrogen. The formation energy is from the elements' crystals and molecules, whose runs had their own cutoff and k-meshes, with no correction. The electrons' responses are plain r²SCAN's. The spectrum is of independent electrons on a finer mesh, with the empty bands raised by HSE06's shift. The index is at 633 nm, from ε∞ in a finite field, with that spectrum's dispersion. A defect's absorption can pull a cell's index below √ε∞.", "check_against_measurements": {"summary": "Against measurements on deposited films, at their measured densities, this method's mean error, and its root-mean-square error in a change, were: Young's modulus 15% high and 31% (9 cases, and 4 with no value); index 31% high and 76% (10 cases, and 7 with no value); dielectric constant κ 4% low and 23% (13 cases, and 1 with no value). Over amorphous materials of all sorts, they were 1% high and 2% for 50 bond lengths, and 1% high and 13% for 53 coordination numbers. The index did no better than predicting no change. No formation energy or thermal conductivity was compared.", "properties": {"Young's modulus": {"bar": "missed, with an error in a change of 31%, against a bar of 22% and 143% for predicting no change", "least_change_taken_as_resolved": "37%"}, "dielectric constant κ": {"bar": "missed, with an error in a change of 23%, against a bar of 15% and 40% for predicting no change", "least_change_taken_as_resolved": "27%"}, "mean bond length": {"bar": "missed, with an error in a change of 2.7% among films, against a bar of 2% and 22% for predicting no change", "least_change_taken_as_resolved": "4%"}, "mean coordination number": {"bar": "missed, with an error in a change of 13% (15% among films), against a bar of 10% and 69% for predicting no change", "least_change_taken_as_resolved": "17%"}}, "failed": {"refractive index": "an error in a change of 76%, against a bar of 3.5% and 18% for predicting no change"}}, "atoms_in_the_cell": {"C": 27, "H": 8, "Si": 69}, "density_g_per_cm3": 2.214, "youngs_modulus_gpa": 131.279, "mean_coordination": 3.979, "mean_bond_length_angstrom": 2.129, "formation_energy_ev_per_atom": 0.223, "pressure_gpa": -5.569, "static_dielectric_constant": 12.463, "refractive_index": 3.574, "bulk_modulus_gpa": 62.269, "shear_modulus_gpa": 57.146, "electronic_dielectric_constant": 9.932, "hse06_gap_between_levels_at_gamma_ev": 1.188, "failures": [], "structure_from_the_learned_potential": {"cubic_cell_side_angstrom": 11.941, "positions_angstrom": {"C": [[8.496, 1.291, 4.277], [8.222, 11.413, 1.746], [8.414, 8.59, 2.934], [10.899, 1.133, 2.268], [10.364, 2.442, 11.3], [10.05, 10.768, 4.202], [6.854, 0.475, 6.962], [6.938, 10.612, 4.371], [5.783, 3.372, 7.387], [8.607, 8.569, 6.028], [5.444, 1.533, 4.61], [11.693, 5.553, 2.643], [8.073, 0.664, 9.683], [9.047, 2.636, 7.321], [9.3, 5.965, 4.521], [6.624, 6.57, 4.575], [7.791, 9.82, 8.716], [0.186, 9.753, 6.131], [8.224, 3.714, 9.932], [9.839, 11.543, 7.295], [7.491, 3.648, 4.88], [0.456, 0.455, 5.103], [1.361, 3.003, 3.158], [7.798, 5.452, 7.288], [10.878, 3.168, 4.79], [9.257, 3.752, 2.316], [4.3, 4.359, 4.302]], "H": [[0.012, 6.625, 10.153], [7.881, 2.023, 0.138], [4.034, 6.902, 5.394], [1.766, 10.254, 11.401], [3.549, 5.041, 7.325], [1.459, 4.417, 0.724], [0.446, 8.323, 8.582], [4.317, 6.805, 3.048]], "Si": [[0.507, 4.029, 1.808], [2.155, 2.169, 10.24], [5.691, 3.256, 5.367], [5.341, 4.104, 0.089], [11.898, 1.836, 3.799], [6.938, 0.447, 5.045], [7.639, 3.75, 8.027], [10.818, 6.133, 10.984], [9.095, 2.618, 5.446], [6.389, 6.601, 7.885], [6.323, 10.707, 7.649], [3.517, 10.525, 4.35], [6.471, 0.196, 1.277], [7.057, 8.28, 9.531], [0.392, 3.468, 6.1], [8.518, 0.87, 7.785], [4.746, 4.811, 8.192], [5.842, 1.872, 2.779], [9.921, 8.701, 1.759], [11.371, 9.698, 3.347], [1.797, 1.37, 6.159], [5.354, 1.702, 11.798], [10.353, 4.656, 3.679], [2.791, 7.417, 1.708], [3.697, 4.655, 10.437], [4.647, 10.91, 9.317], [8.785, 10.908, 10.035], [3.051, 1.152, 0.253], [10.644, 6.474, 1.319], [10.897, 11.398, 8.991], [10.931, 11.319, 5.763], [9.415, 10.641, 0.446], [1.196, 10.643, 4.794], [9.917, 7.162, 5.83], [4.51, 3.731, 2.404], [7.769, 5.332, 5.398], [5.453, 1.578, 7.825], [7.544, 4.984, 11.185], [6.145, 0.751, 9.858], [1.213, 6.443, 3.483], [8.579, 5.294, 1.429], [8.021, 6.79, 3.282], [6.719, 7.87, 5.936], [11.656, 9.438, 7.917], [3.31, 9.713, 2.106], [11.856, 8.149, 5.024], [5.374, 10.025, 1.043], [3.636, 0.965, 4.448], [3.141, 0.854, 8.315], [2.849, 2.12, 2.44], [7.896, 2.819, 3.249], [8.757, 6.789, 10.085], [8.609, 9.641, 4.527], [5.617, 9.828, 5.482], [11.565, 11.899, 0.852], [4.812, 6.174, 4.347], [3.541, 7.003, 11.48], [10.599, 3.742, 7.863], [9.417, 0.214, 3.089], [9.507, 5.965, 7.855], [8.578, 2.076, 10.77], [2.183, 4.341, 4.383], [1.885, 11.054, 0.719], [10.185, 3.961, 10.169], [5.078, 8.902, 10.839], [10.534, 2.735, 1.268], [7.184, 9.981, 2.547], [9.224, 9.625, 7.514], [11.741, 1.248, 10.71]]}}, "structure_relaxed_by_dft": {"cubic_cell_side_angstrom": 11.941, "positions_angstrom": {"C": [[8.512, 1.285, 4.281], [8.225, 11.413, 1.743], [8.422, 8.588, 2.926], [10.911, 1.117, 2.272], [10.343, 2.435, 11.311], [10.06, 10.754, 4.2], [6.857, 0.473, 6.955], [6.946, 10.61, 4.363], [5.782, 3.387, 7.384], [8.599, 8.563, 6.034], [5.447, 1.527, 4.614], [11.69, 5.551, 2.636], [8.068, 0.668, 9.683], [9.046, 2.635, 7.334], [9.299, 5.958, 4.521], [6.626, 6.56, 4.581], [7.778, 9.82, 8.711], [0.196, 9.739, 6.136], [8.209, 3.723, 9.928], [9.841, 11.53, 7.292], [7.498, 3.632, 4.884], [0.471, 0.451, 5.108], [1.36, 3.012, 3.17], [7.798, 5.452, 7.282], [10.878, 3.164, 4.802], [9.255, 3.742, 2.321], [4.305, 4.357, 4.307]], "H": [[0.008, 6.614, 10.139], [7.822, 2.027, 0.128], [4.054, 6.885, 5.445], [1.777, 10.263, 11.369], [3.538, 5.04, 7.299], [1.473, 4.425, 0.731], [0.439, 8.307, 8.579], [4.358, 6.849, 3.083]], "Si": [[0.512, 4.027, 1.807], [2.149, 2.205, 10.243], [5.7, 3.25, 5.369], [5.332, 4.101, 0.085], [11.895, 1.833, 3.805], [6.946, 0.446, 5.036], [7.639, 3.756, 8.028], [10.818, 6.125, 10.981], [9.088, 2.615, 5.459], [6.385, 6.605, 7.876], [6.319, 10.704, 7.637], [3.525, 10.522, 4.35], [6.464, 0.212, 1.302], [7.056, 8.266, 9.52], [0.393, 3.489, 6.111], [8.519, 0.866, 7.784], [4.739, 4.829, 8.166], [5.862, 1.879, 2.782], [9.946, 8.698, 1.761], [11.391, 9.658, 3.361], [1.82, 1.359, 6.153], [5.37, 1.699, 11.805], [10.355, 4.65, 3.685], [2.688, 7.467, 1.654], [3.699, 4.686, 10.421], [4.66, 10.923, 9.316], [8.768, 10.9, 10.038], [3.047, 1.178, 0.259], [10.648, 6.478, 1.314], [10.882, 11.37, 9.002], [10.932, 11.31, 5.757], [9.408, 10.633, 0.436], [1.21, 10.632, 4.816], [9.925, 7.164, 5.823], [4.535, 3.732, 2.408], [7.767, 5.322, 5.39], [5.463, 1.591, 7.814], [7.527, 4.983, 11.202], [6.135, 0.789, 9.85], [1.21, 6.44, 3.496], [8.576, 5.295, 1.439], [8.017, 6.792, 3.292], [6.718, 7.873, 5.93], [11.643, 9.42, 7.921], [3.295, 9.74, 2.094], [11.875, 8.125, 5.024], [5.371, 10.023, 1.056], [3.643, 0.964, 4.441], [3.167, 0.862, 8.301], [2.852, 2.139, 2.437], [7.909, 2.805, 3.253], [8.759, 6.787, 10.083], [8.618, 9.633, 4.527], [5.617, 9.819, 5.473], [11.567, 11.9, 0.832], [4.814, 6.185, 4.362], [3.5, 7.029, 11.475], [10.599, 3.737, 7.882], [9.425, 0.197, 3.099], [9.518, 5.968, 7.847], [8.557, 2.08, 10.772], [2.18, 4.341, 4.407], [1.893, 11.076, 0.684], [10.192, 3.95, 10.174], [5.081, 8.918, 10.848], [10.53, 2.729, 1.279], [7.188, 9.975, 2.544], [9.224, 9.614, 7.518], [11.716, 1.239, 10.686]]}}, "run_times": ["melt and quenches on learned NEPs in LAMMPS, and an anneal on PET-MAD-S 1.6, 6 runs (103 to 110 atoms): 5,748 to 7,747 s each on 4 vCPUs (AMD EPYC).", "r²SCAN+rVV10 relaxation in VASP, 6 runs (103 to 110 atoms): 467 to 1,154 s each on 16 vCPUs (AMD EPYC, Intel Xeon).", "r²SCAN response to a field in VASP, 2 runs (104 to 110 atoms): 906 to 966 s each on 16 vCPUs (AMD EPYC, Intel Xeon).", "r²SCAN+rVV10 force constants in VASP, 2 runs (104 to 110 atoms): 366 to 758 s each on 16 vCPUs (AMD EPYC).", "r²SCAN+rVV10 elastic constants in VASP, 6 runs (103 to 110 atoms): 1,080 to 2,404 s each on 16 vCPUs (AMD EPYC, Intel Xeon).", "HSE06 levels in VASP, 4 runs (103 to 110 atoms): 116 to 194 s each on 16 vCPUs (AMD EPYC).", "r²SCAN optical spectrum in VASP, 4 runs (103 to 110 atoms): 428 to 757 s each on 16 vCPUs (AMD EPYC).", "r²SCAN response to a field in VASP, with no result, 2 runs: 83 to 176 s each on 16 vCPUs (AMD EPYC)."]}